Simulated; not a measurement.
{"formula": "Sr2IrPt3As4", "space_group": "P-4m2", "property": "Bader charges", "method": {"name": "r²SCAN, with Bader's analysis of the density", "program": "our DFT code", "known_error": "In our tests on over 100 crystals, our DFT code's and VASP's mean charges of an element differed by 0.01 e in the median, and by about 0.3 e at most, in perchlorates, where our DFT code's match a calculation with all the electrons."}, "notes": ["Sites are numbered by element in the order of the structure's list, and are given only where an element's atoms differ by 0.05 e or more.", "A Bader charge is not an oxidation state: in a salt it's usually smaller, and in an alloy it also counts how the atoms share the space.", "Our own script averages the atoms' charges, and gives any maximum of the density on a bond between two like atoms of a non-metal or metalloid to those atoms.", "Electrons between the atoms, as in an electride, count as an atom's unless the density has a maximum there.", "The values leave out spin–orbit coupling."], "caution": "The crystal's structure or ground state is in some doubt; see the notes after the results.", "values": {"mean_charges_e": {"Sr": 1.44, "Ir": -0.55, "Pt": -0.73, "As": -0.04}, "charges_of_unlike_sites_e": {"Pt1": -0.59, "Pt2": -0.79, "As1": -0.01, "As2": -0.02, "As3": -0.06}, "mean_basin_volumes_Å3": {"Sr": 17.5, "Ir": 22.2, "Pt": 22.5, "As": 18.1}}, "structure": {"cell": {"a": 4.44, "c": 9.998}, "sites": [["Sr", "2g", 0, 0.5, 0.2539], ["Ir", "1a", 0, 0, 0], ["Pt", "1b", 0.5, 0.5, 0], ["Pt", "2g", 0, 0.5, 0.621], ["As", "1c", 0.5, 0.5, 0.5], ["As", "1d", 0, 0, 0.5], ["As", "2g", 0, 0.5, 0.8723]], "relaxed_in": "r²SCAN", "starting_structure": "a calculated one from the Alexandria database"}, "ground_state": {"method": "r²SCAN", "program": "our DFT code", "energy_above_hull_meV_per_atom": 130, "magnetic_order": "ferromagnetic", "kind_of_order_is_decided_in_this_method": false}, "notes_on_the_results": {"notes": ["The remaining notes are on the crystal's structure and ground state.", "The magnetic order is undecided, since the lowest states are too close to rank with confidence. DFT often gives a metal weak moments that the real one lacks, so this one's may not be real.", "Spin–orbit coupling takes the ground state's largest spin moment from 0.29 to 0.15 μB."]}, "run_times": {"this_property": ["Our DFT code, r²SCAN single point with Bader charges (10 atoms, 512 k-points, spin-polarised): 34 s on 16 vCPUs (AMD EPYC)."]}}